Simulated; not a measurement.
{"material": "amorphous Ge₁₁Se₈₁Te₈", "nominal_atomic_percent": {"Ge": 11.0, "Se": 81.0, "Te": 8.0}, "how_its_cells_were_made": "A learned potential (a NEP) cooled 6 melts of about 100 atoms (starting temperature 1200 K) at 0.7 K/ps, under 0.3 GPa, and another, PET-MAD, annealed them. VASP, in r²SCAN+rVV10 without spin, then relaxed each glass's atoms and volume at 0 K. The melts were cooled under a load, which was chosen to bring six trial glasses near their measured densities. So fast a quench leaves more disorder than a real glass has, and the composition may really crystallise or unmix.", "cell": "Number 2 of 6. One cell's values scatter about the glass's.", "atoms_in_the_cell": {"Ge": 11, "Se": 81, "Te": 8}, "structure": {"method": "A learned potential's quench, last relaxed in r²SCAN+rVV10 by our DFT code.", "cubic_cell_side_angstrom": 14.616, "positions_angstrom": {"Ge": [[5.88, 7.05, 3.8], [5.4, 13.27, 14.53], [3.19, 3.61, 9.08], [10.52, 0.31, 2.56], [0.14, 8.45, 3.23], [0.6, 10.45, 6.46], [0.4, 7.71, 14.39], [8.04, 9.6, 13.82], [5.95, 1.61, 12.91], [7.49, 4.46, 8.05], [0.05, 3.13, 7.45]], "Se": [[0.59, 12.77, 9.29], [7.08, 13.12, 3.44], [0.78, 11.18, 11.0], [0.33, 2.61, 2.68], [9.09, 2.03, 3.39], [13.3, 8.05, 1.39], [9.18, 7.41, 2.78], [0.32, 6.41, 4.49], [5.4, 4.32, 1.73], [13.87, 12.52, 1.42], [10.76, 8.32, 4.24], [7.93, 12.5, 8.59], [12.99, 6.01, 8.85], [0.16, 4.16, 13.98], [3.39, 12.53, 13.39], [13.74, 10.11, 4.57], [11.13, 14.34, 10.59], [7.22, 3.07, 6.1], [7.92, 5.91, 4.13], [8.27, 9.42, 6.68], [11.22, 3.4, 10.56], [1.97, 9.43, 0.13], [4.54, 0.74, 11.19], [9.65, 13.74, 5.77], [11.44, 13.51, 4.25], [9.99, 9.28, 8.35], [9.48, 9.93, 11.89], [2.72, 11.35, 6.0], [5.23, 0.96, 0.46], [2.37, 8.95, 2.47], [4.24, 5.92, 5.16], [9.67, 10.25, 5.04], [13.81, 13.28, 13.79], [0.17, 1.84, 9.46], [13.75, 11.9, 7.65], [9.09, 13.92, 0.96], [1.56, 3.23, 10.77], [9.04, 3.96, 11.28], [2.48, 14.3, 2.16], [4.54, 5.3, 10.09], [3.22, 8.63, 11.59], [6.18, 4.0, 12.94], [4.45, 1.72, 8.25], [2.79, 0.2, 4.47], [7.99, 7.2, 14.12], [1.48, 12.22, 2.13], [1.77, 5.76, 0.05], [4.92, 2.56, 6.11], [0.98, 8.5, 7.78], [11.85, 1.58, 11.88], [5.88, 11.87, 1.84], [8.04, 0.64, 12.5], [12.09, 0.14, 8.5], [9.52, 5.62, 7.81], [0.85, 14.4, 5.67], [5.75, 9.34, 4.4], [10.79, 3.6, 3.76], [7.18, 13.01, 12.93], [1.12, 2.33, 0.44], [7.6, 2.83, 9.79], [6.71, 11.39, 10.26], [2.38, 3.19, 3.76], [1.82, 6.79, 11.09], [9.22, 10.26, 1.21], [12.69, 4.41, 7.13], [5.66, 12.68, 5.41], [11.03, 3.03, 0.13], [5.13, 6.67, 1.55], [10.86, 4.82, 1.73], [5.89, 10.32, 13.43], [1.92, 4.58, 7.32], [13.2, 8.06, 7.84], [3.7, 9.66, 9.51], [7.27, 3.91, 0.41], [11.27, 8.96, 13.09], [13.5, 11.44, 12.36], [10.45, 12.07, 0.43], [5.71, 6.05, 8.21], [6.48, 13.82, 7.26], [6.0, 9.3, 9.33], [14.01, 1.65, 5.69]], "Te": [[10.21, 1.18, 7.13], [2.42, 5.75, 3.21], [12.52, 1.3, 1.21], [3.49, 8.83, 5.63], [14.15, 7.62, 11.94], [2.46, 0.09, 12.48], [10.41, 6.59, 13.47], [9.28, 7.32, 9.75]]}}, "density": {"method": "The volume that VASP's r²SCAN+rVV10 gave after the learned potential's quench.", "known_error": "It was about 4% under the measured density in 32 chalcogenide glasses and films.", "g_per_cm3": 4.37}, "thermal_conductivity": {"method": "Calculated by the harmonic theory of Allen and Feldman, in r²SCAN+rVV10 without spin, by our plane-wave PAW DFT code. That relaxed the cell's atoms again at its volume, to 0.003 eV/Å, and found its force constants by perturbation theory, at 300 eV and Γ. They were interpolated to 4×4×4 wavevectors, with the long-ranged forces of the Born charges. A mode's diffusivity sums its couplings to the others by the heat flux, and we gave that sum's delta function a Gaussian's standard deviation of 0.35 meV, which is four spacings of the lower half of the modes. The modes have Bose–Einstein statistics, and the structure is frozen at every temperature. Anharmonicity, the long free paths of sound waves, any electrons' heat and a film's interfaces are left out.", "known_error": "It usually reads low, and it failed its check on changes. For about 35 chalcogenide glasses and films at room temperature, it gave a median of about 0.75 of the measured value, and 0.6 to 1.15 for eight in ten. Most bulk selenides read about 0.7, as did Ge₂Sb₂Te₅, the best-measured film, while one laboratory's films and two Te-rich glasses mostly read high. It followed the changes among bulk Ge–Ga–Se glasses, but among like tellurides it did worse than assuming none. Other temperatures are unchecked, and many such glasses soften or crystallise below 600 K.", "at_300_k_w_per_m_k": 0.135, "along_x_y_and_z_at_300_k_w_per_m_k": [0.109, 0.143, 0.153], "by_temperature_w_per_m_k": {"100 K": 0.126, "150 K": 0.131, "200 K": 0.133, "250 K": 0.135, "300 K": 0.135, "400 K": 0.136, "500 K": 0.136, "600 K": 0.136}}, "dielectric_response": {"method": "Perturbation theory in r²SCAN+rVV10 by our DFT code, on one shifted k-point, with the ions' part from the harmonic modes at Γ. One soft mode can dominate that part in a cell.", "known_error": "These weren't checked against measurements, and defect levels in a quenched cell's gap can inflate them. In 99 chalcogenide cells the electronic constant was a median 6% above that of a method in VASP, and the static one 9%.", "electronic_dielectric_constant": 7.86, "static_dielectric_constant": 11.2, "mean_born_charges_e": {"Ge": 2.32, "Se": -0.4, "Te": 0.85}}, "run_times": ["r²SCAN+rVV10 relaxation, perturbation theory with a field and Allen–Feldman sums in our DFT code (100 atoms): 1,116 s on 16 vCPUs (AMD EPYC)."]}